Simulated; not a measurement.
{"formula": "Cs2ZnVS4", "space_group": "Fddd", "property": "relaxed structure and formation energy", "method": {"name": "r²SCAN+rVV10", "program": "dft"}, "notes": ["A learned potential took the relaxation's first steps, and DFT finished it. No distortion of lower symmetry was looked for, except any that an order of spins or orbitals brings, so the crystal may be unstable against one.", "The hull is built from a list of measured and predicted phases of these elements, in the same method. Most of those were relaxed by a learned potential and then loosely by DFT, which in a few left the potential's cell as it was.", "In our tests the cohesive energies of 22 transition metals missed by 0.4 eV per atom on average, and a compound carries its elements' errors in proportion.", "The formation energy is relative to bcc Cs, hcp Zn, bcc V and orthorhombic S₈.", "Our list of phases has no other structure of this formula, so none was compared.", "Its gap is called direct or indirect in the zone of the magnetic cell, which is twice as large as the crystal's primitive cell and folds its bands.", "Without a U, the gap in r²SCAN+rVV10 of a compound with moments on an open d shell can be several times too narrow.", "r²SCAN+rVV10 can choose the wrong magnetic order, or give one to a crystal that really has none."], "values": {"formation_energy_eV_per_atom": -1.278, "energy_above_hull_meV_per_atom": 48, "cohesive_energy_eV_per_atom": 3.84, "band_gap_eV": 0.52, "gap_is_direct": false, "least_direct_gap_eV": 0.58, "density_g_per_cm3": 3.58, "volume_Å3_per_atom": 29.62, "magnetic_order": "antiferromagnetic", "kind_of_order_is_decided_in_this_method": true, "net_moment_μB_per_formula_unit": 0.0, "dimensions_of_bonding": 3, "is_polar": false, "nearest_neighbours_Å": {"V–S": 2.22, "Zn–S": 2.33, "Cs–S": 3.55}, "neighbours": {"Cs": "8 S at 3.55 to 3.73 Å", "Zn": "4 S at 2.33 Å and 2 V at 2.86 Å [ZnS₄ tetrahedron, angles 99 to 116°]", "V": "4 S at 2.22 Å and 2 Zn at 2.86 Å [VS₄ tetrahedron, angles 106 to 112°]", "S": "1 V at 2.22 Å, 1 Zn at 2.33 Å (V–S–Zn 78°) and 4 Cs at 3.55 to 3.73 Å"}, "lowest_mixture_of_other_formulas": [{"formula": "Cs3VS4", "space_group": "Pnma", "share_of_atoms": 0.571, "formation_energy_eV_per_atom": -1.453, "structure_is_from": "the Materials Project"}, {"formula": "Cs2Zn3S4", "space_group": "Ibam", "share_of_atoms": 0.161, "formation_energy_eV_per_atom": -1.189, "structure_is_from": "the Materials Project"}, {"formula": "ZnS", "space_group": "F-43m", "share_of_atoms": 0.143, "formation_energy_eV_per_atom": -0.973, "structure_is_from": "the Materials Project"}, {"formula": "V3S4", "space_group": "C2/m", "share_of_atoms": 0.125, "formation_energy_eV_per_atom": -1.323, "structure_is_from": "the Materials Project"}], "energy_above_that_mixture_meV_per_atom": 48}, "structure": {"origin_choice": 2, "cell": {"a": 5.713, "b": 13.636, "c": 24.334}, "sites": [["Cs", "16g", 0.125, 0.125, 0.3006], ["Zn", "8a", 0.125, 0.125, 0.125], ["V", "8b", 0.125, 0.125, 0.625], ["S", "32h", 0.1093, 0.2824, 0.8241]], "relaxed_in": "r²SCAN+rVV10", "before_relaxation": {"source": "a calculated one from the Alexandria database", "space_group": "Fddd", "origin_choice": 2, "cell": {"a": 5.765, "b": 14.167, "c": 25.036}, "sites": [["Cs", "16g", 0.125, 0.125, 0.3014], ["Zn", "8a", 0.125, 0.125, 0.125], ["V", "8b", 0.125, 0.125, 0.625], ["S", "32h", 0.1088, 0.2851, 0.8254]]}}, "notes_on_the_results": {"notes": ["Through its 4 S, Zn shares edges with 2 V. Through its 4 S, V shares edges with 2 Zn. That count leaves out Cs."], "on_the_method": {"known_error": "On compounds with a large volume per atom in our tests, it missed measured formation enthalpies by 0.06 eV per atom and volumes by 1.7% on average. Its competing phases and elements may have used any of our builds. Put on one zero, their energies agreed within 0.13 meV per atom in nine of ten, but about one magnetic run in fifty ended in another state."}}, "run_times": {"relaxation_and_ground_state": ["The learned potential PET-OMat, first guess at the structure, which DFT may not use (16 atoms): 7 s on 4 vCPUs (Intel Xeon).", "r²SCAN+rVV10 single point (16 atoms, 20 k-points, spin-polarised): 41 s on 4 vCPUs (Intel Xeon).", "r²SCAN+rVV10 single point, 11 runs: from 16 s (16 atoms, 160 k-points, light settings) to 7.8 min (32 atoms, 120 k-points, spin-polarised) on 16 vCPUs (Intel Xeon), summing to 16 min.", "r²SCAN+rVV10 relaxation (16 atoms, 80 k-points, spin-polarised, 6 steps): 55 s on 16 vCPUs (Intel Xeon).", "r²SCAN+rVV10 single point with band energies, 2 runs (32 atoms, 120 k-points, spin-polarised): 3.0 min (bands at 32 k-points) and 3.6 min (bands at 69 k-points) on 16 vCPUs (Intel Xeon).", "Together these used 6.2 vCPU-hours."]}}